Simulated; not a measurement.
{"fragment": "CH", "formula": "CH", "face": "ScSi(010)", "about": "Part of a network of reactions for the thermal atomic layer deposition of ScSi on itself. The slab was cut from the crystal at rev-vdW-DF2's lattice (a = 3.975, b = 9.870, c = 3.658 Å), and is 7.6 Å thick, with its lowest 50% of atoms held and Sc and Si outermost. In rev-vdW-DF2 it had the lowest surface energy of 26 endings of 9 low-index faces that aren't polar, each in its smallest cell, at chemical potentials midway between those of the film's equilibria with its two neighbouring solids. In rev-vdW-DF2's tests of this slab with Cl, CO and an adatom, a finer k-mesh than the energies' moved an energy of adsorption by up to 0.01 eV (0.6%), a wider cell (where the site was the same) by 0.007 eV (0.3%), and more held layers by 0.02 eV (1.1%), where the percentages are of those energies' mean size. Its low work function can bring the program's warning of density in the vacuum, but 7.5 Å more vacuum moved the energies of HN(CH₃)₂, CH₃ and Br by at most 0.001 eV (0.1% of their binding).", "method": "Plane-wave PAW DFT. rev-vdW-DF2 made the structures and vibrations, from starts that learned potentials proposed, and r²SCAN+rVV10, optB88-vdW and RPBE are single points on those structures. optB88-vdW is close kin to rev-vdW-DF2, so their agreement shows little, and RPBE has no dispersion, so it binds large fragments too weakly. A star marks what is adsorbed. Each fragment is alone in its cell on a clean face, where a film that grows is crowded and rough. Energies are electronic, with no zero-point energy unless they say so. The slab is Sc32Si32, with its lowest 32 atoms held, in a cell of 1.16 nm² by 22.5 Å, with a dipole correction. Its k-mesh is 2×2 shifted for structures and 3×3 for energies, which are extrapolated from a Gaussian smearing of 0.2 eV. Each energy had a search for lower electronic states. rev-vdW-DF2's also tested for a magnet, and the other methods have spin only where it found one. Free molecules and solids were relaxed in rev-vdW-DF2 too, in cells and meshes of their own, and each method has one cutoff for them and the slab. Atoms count as bonded within 1.22 times the sum of their covalent radii plus 0.1 Å, and hollows of different stacking aren't told apart. Wavenumbers are with the slab held still, so by the reduced mass the stretch of a bond to one of its atoms is too low, by up to about half where that atom is much the lighter.", "search": "The learned potential PET-MAD relaxed 32 starts, which were made by docking it at random sites. It then tried 16 changes to the lowest. Another learned potential relaxed 48 more starts. DFT relaxed 4 of the proposed structures.", "known_errors": ["Against 9 binding energies of H, O and small molecules on Ru, Rh and Ir, derived from measurements, the mean absolute error was 0.33 eV (29% of the mean size) in rev-vdW-DF2, 0.49 (43%) in r²SCAN+rVV10, 0.33 (29%) in optB88-vdW and 0.29 (25%) in RPBE. In rev-vdW-DF2, all of them were too strong. RPBE's error is mostly that of NH₃ and two alkanes, which it binds too weakly or not at all. In rev-vdW-DF2, 7 differences between them of over 0.2 eV (0.61 on average) were 25% off, and 100% had the right sign. So rev-vdW-DF2 missed our pass mark (0.2 eV and 25%, with differences under 50% off and 85% right in sign). Trends between faces are barely tested. No measured case had a halogen, a precursor or a large ligand, or was on Mo or a compound.", "A random 75 early fragments were searched again, about three times as hard and from another seed. In rev-vdW-DF2 that found a state over 0.1 eV lower (3% of a mean formation energy) in 6 of them, by at most 0.8 eV. The larger ones among them had had about 50 to 65 starts on PET-MAD, where later ones have 112."], "formation_energy_eV": {"reaction": "CH4(g) → CH* + 1.5 H2(g)", "rev-vdW-DF2": 1.34, "r²SCAN+rVV10": 1.43, "optB88-vdW": 1.29, "RPBE": 1.67, "range": "0.38 eV, 27% of their mean size (0.14 eV without RPBE)", "signs": "agree"}, "in_rev-vdW-DF2": {"bonded": "C to 2 Sc and 1 Si", "bonds_to_the_slab_Å": {"C1–Si(s)": [1.85], "C1–Sc(s)": [2.32, 2.32]}, "own_bonds_Å": {"C1–H2": 1.11}, "bader_charge_e": -1.71, "bader_charges_e": {"C1": -1.68, "H2": -0.03}, "work_function_eV": {"clean": 2.93, "with_it": 3.07}, "d_band_centre_of_the_bonded_atoms_when_clean_eV": 1.38, "largest_move_of_a_slab_atom_Å": 0.29, "wavenumbers_cm-1": "262 280 475 598 675 2886", "poses_and_their_eV_above_it_on_the_structures_mesh": [["C to 2 Sc and 1 Si", 0.0], ["C to 2 Sc and 2 Si", 0.04]], "structure_Å": "C1 0.00 0.00 1.03; H2 -0.47 0.43 1.94; Si(s) -0.48 0.44 -0.70; Sc(s) 2.09 0.36 0.10; Sc(s) -0.19 -2.11 0.10"}, "run_times": ["a search for a fragment's poses with the learned potential PET-MAD (66 atoms): 143 s on 16 vCPUs (Intel Xeon).", "relaxations with a learned potential, and not DFT (66 atoms): 7 s on one shared H100.", "rev-vdW-DF2 relaxation of a slab, 5 runs (64 to 66 atoms): 34 to 84 s each on 16 vCPUs (AMD EPYC, Intel Xeon).", "rev-vdW-DF2 single point on a slab, with a search for lower electronic states, 4 runs (64 to 66 atoms): 38 to 710 s each on 16 vCPUs (AMD EPYC, Intel Xeon).", "r²SCAN+rVV10 single point on a slab, with a search for lower electronic states, 2 runs (64 to 66 atoms): 90 to 267 s each on 16 vCPUs (AMD EPYC, Intel Xeon).", "optB88-vdW single point on a slab, with a search for lower electronic states, 2 runs (64 to 66 atoms): 47 to 80 s each on 16 vCPUs (AMD EPYC, Intel Xeon).", "RPBE single point on a slab, with a search for lower electronic states, 2 runs (64 to 66 atoms): 32 to 60 s each on 16 vCPUs (AMD EPYC, Intel Xeon).", "rev-vdW-DF2 force constants of an adsorbate by finite differences in the DFT code (66 atoms): 203 s on 16 vCPUs (Intel Xeon)."]}